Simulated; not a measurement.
{"material": "Hf0.5Zr0.5O2 with Co on 9.38% of the cation sites and compensating vacancies on 4.69% of the O sites, stress-free", "wanted": "its permittivity, stiffness and piezoelectric constants", "series": ["Hf0.5Zr0.5O2 with 3 X on cation sites and 3 anion vacancies, in a cell of 32 formula units, stress-free: the element X changes", "Hf0.5Zr0.5O2 with n Co on cation sites and n anion vacancies, in a cell of 32 formula units, stress-free: the number n changes", "Fluorite oxides with 3 Co on cation sites and 3 anion vacancies, in a cell of 32 formula units, stress-free: the host changes"], "method": "Plane-wave PAW DFT in our DFT code, at 0 K, in a neutral periodic cell of 32 formula units, Zr15Hf14Co3O61, with a smooth cutoff centred at 570 eV (510 in HSE06). Structures were searched with the learned potential PET-MAD, and relaxed on the forces of r²SCAN+rVV10. The cations are in one fixed quasi-random arrangement. Vacancies and guest anions are on the lowest sites that a search of each stress-free phase found. The search for the tetragonal phase leans against forms in which Hf and Zr lose their eighth bond, so such a form can lie lower. The cell's edges are relaxed and its angles held, but for the monoclinic one. The moments of Co start high and parallel, and there is no Hubbard U. Values in r²SCAN, PBEsol, LDA and HSE06 are each relaxed again in that functional, on its own lattice. Gaps are between the last filled and the first empty level on four k-points that include Γ, after a search for lower electronic states. Optical permittivities and Born charges are by perturbation theory, on k-points that our DFT code refines. The ions' harmonic response, the stiffness and the Berry phases are by finite differences on the k-point (¼, ¼, ¼), and in HSE06 on those four points.", "definitions": "Permittivities are relative and at fixed strain, stiffnesses are at fixed field, and piezoelectric constants are the proper ones. All are those of one domain, with no part from moving walls, hopping defects or a change of phase. Axes 1, 2 and 3 are x, y and z, which lie along or near each cell's a, b and c. In the polar phase a is the long axis, and c points along the polarisation as counted from the fluorite structure. The tetragonal phase has a cell like the fluorite's, and its fourfold axis is that of its largest shift, which is usually a. d33f is along c, with the plane across it clamped. A mean is a third of the trace. The effective polar frequency is that at which one vibration with all the Born charges' strength would give the ions' part of the permittivity. The shifts are means along axis 3, for a field or a strain along it, and linearity is tested only there. Coordinations are Hoppe's effective ones.", "known_errors": ["Mean errors of r²SCAN+rVV10 against measurements at room temperature, with marks that were set beforehand: monoclinic and polar fluorites' static permittivity, 17% on 4 values (mark 25%); bulk yttria-stabilised zirconia's static permittivity, 21% on 4 values (mark 20%) and 44% on 1 change with doping, which misses; doped tetragonal and cubic films' static permittivity, 41% on 6 values (mark 25%), which misses; yttria-stabilised zirconia's optical permittivity, 9% on 1 value (mark 10%).", "For HfO2 and its alloys alone, the sizes were off by these amounts: static permittivity −31 to +145% (8 values).", "For ZrO2 and its alloys alone, the sizes were off by these amounts: static permittivity −11 to +27% (6 values); optical permittivity +9% (1 value).", "Laboratories differ by up to about half on these permittivities. Stiffnesses, piezoelectric constants, strained films and uncompensated vacancies weren't checked against measurements.", "Against denser k-meshes, in one or two doped cells, the semilocal permittivities, stiffnesses and e33 moved by 0.2% at most, and the shears' e by under 2%, but the one k-point splits tetragonal HfO2's two equal principal values by up to 6%.", "In 16 polar cells VASP, along our DFT code's patterns of shifts, differed on average by 2.9% in the ions' part of ε33, 3.7% in e33 and 0.6% in C33.", "In 3 doped hafnias, the standard deviation between two or three quasi-random arrangements was 0 to 2% in the monoclinic phase's mean static permittivity, 1 to 5% in the polar one's, 18 to 39% in the tetragonal one's and 7 to 43% in e33.", "In 5 doped zirconias, the standard deviation between two or three quasi-random arrangements was 0 to 1% in the monoclinic phase's mean static permittivity, 1 to 10% in the polar one's, 2 to 7% in the tetragonal one's and 3 to 32% in e33."], "doubts": ["Some of these results are doubtful; see the notes after them."], "phases": {"polar orthorhombic (Pca2₁)": {"mean_static_permittivity": {"r²SCAN+rVV10": 24.9, "r²SCAN": 24.9, "HSE06": 24.2}, "static_permittivity_11_22_33": {"r²SCAN+rVV10": [20.3, 24.7, 29.7], "r²SCAN": [20.5, 25.3, 28.9], "HSE06": [19.8, 24.3, 28.6]}, "mean_optical_permittivity": {"r²SCAN+rVV10": 4.87, "r²SCAN": 4.84, "HSE06": 4.47}, "e33_C_per_m2": {"r²SCAN+rVV10": -0.96, "r²SCAN": -0.84, "HSE06": -0.68}, "e31_C_per_m2": {"r²SCAN+rVV10": 0.19, "r²SCAN": -0.23, "HSE06": -0.05}, "e32_C_per_m2": {"r²SCAN+rVV10": -1.12, "r²SCAN": -1.05, "HSE06": -0.92}, "e15_C_per_m2": {"r²SCAN+rVV10": 0.27, "r²SCAN": 0.18, "HSE06": 0.2}, "e24_C_per_m2": {"r²SCAN+rVV10": 0.95, "r²SCAN": 0.89, "HSE06": 0.85}, "d33_pm_per_V": {"r²SCAN+rVV10": -2.2, "r²SCAN": -1.6, "HSE06": -1.2}, "d31_pm_per_V": {"r²SCAN+rVV10": 4.3, "r²SCAN": 1.7, "HSE06": 2.4}, "d32_pm_per_V": {"r²SCAN+rVV10": -3.7, "r²SCAN": -2.8, "HSE06": -2.7}, "d15_pm_per_V": {"r²SCAN+rVV10": 5.8, "r²SCAN": 3.8, "HSE06": 4.5}, "d24_pm_per_V": {"r²SCAN+rVV10": 17.7, "r²SCAN": 15.6, "HSE06": 15.1}, "d33f_pm_per_V": {"r²SCAN+rVV10": -2.25, "r²SCAN": -2.06, "HSE06": -1.51}, "C11_C22_C33_GPa": {"r²SCAN+rVV10": [323, 368, 366], "r²SCAN": [314, 365, 365], "HSE06": [308, 374, 375]}, "C23_C13_C12_GPa": {"r²SCAN+rVV10": [127, 111, 139], "r²SCAN": [125, 106, 131], "HSE06": [125, 100, 126]}, "C44_C55_C66_GPa": {"r²SCAN+rVV10": [63, 61, 90], "r²SCAN": [64, 60, 88], "HSE06": [65, 58, 87]}, "Hill_bulk_and_shear_moduli_GPa": {"r²SCAN+rVV10": [198, 83], "r²SCAN": [194, 84], "HSE06": [192, 84]}, "gap_eV": {"r²SCAN+rVV10": 1.39, "r²SCAN": 1.45, "PBEsol": 0.17, "LDA": 0.02, "HSE06": 3.96}, "lattice_constants_A": {"r²SCAN+rVV10": [5.203, 5.042, 5.065], "r²SCAN": [5.22, 5.054, 5.079], "PBEsol": [5.199, 5.033, 5.056], "LDA": [5.148, 4.993, 5.011], "HSE06": [5.212, 5.05, 5.076]}, "no_value": {"PBEsol": "Its gap is under 0.3 eV, so no response was calculated.", "LDA": "Its gap is under 0.3 eV, so no response was calculated."}, "what_explains_them_in_r²SCAN+rVV10": {"volume_per_cation_site_A3": 33.22, "density_g_per_cm3": 7.843, "by_element": {"Co": {"coordination": 5.2, "bond_A": 2.097, "bader_charge_e": 1.37, "mean_born_charge_e": 2.31, "shift_against_O_pm_per_MV_per_cm": 1.16, "shift_against_O_pm_per_percent_of_strain": -1.1}, "Hf": {"coordination": 6.4, "bond_A": 2.115, "bader_charge_e": 2.71, "mean_born_charge_e": 5.17, "shift_against_O_pm_per_MV_per_cm": 1.17, "shift_against_O_pm_per_percent_of_strain": -0.77}, "Zr": {"coordination": 6.6, "bond_A": 2.138, "bader_charge_e": 2.69, "mean_born_charge_e": 5.31, "shift_against_O_pm_per_MV_per_cm": 1.08, "shift_against_O_pm_per_percent_of_strain": -0.77}, "O": {"coordination": 3.4, "bond_A": 2.125, "bader_charge_e": -1.35, "mean_born_charge_e": -2.6}}, "largest_shear_stress_that_the_held_shape_leaves_GPa": 1.3, "anions'_mean_polar_shift_A": 0.229, "moment_muB": 9.0, "vacancies'_and_guest_anions'_sites": [{"what": "anion vacancy", "bonded_sites": ["Co", "Hf", "Hf"], "nearest_dopant_A": 2.2, "nearest_vacancy_A": 2.8}, {"what": "anion vacancy", "bonded_sites": ["Co", "Hf", "Zr"], "nearest_dopant_A": 2.0, "nearest_vacancy_A": 3.0}, {"what": "anion vacancy", "bonded_sites": ["Co", "Co", "Hf", "Hf"], "nearest_dopant_A": 2.1, "nearest_vacancy_A": 2.8}], "effective_polar_frequency_per_cm": 284, "ions'_part_of_the_permittivity_33": {"linear": 24.9, "between fields of ±1 MV/cm": 25.2}, "with_the_ions_clamped": {"e33_C_per_m2": 0.52, "C33_GPa": 427}, "ions'_part_of_e33_C_per_m2": {"linear": -1.49, "between strains of ±0.5%": -1.49}}}, "tetragonal (P4₂/nmc)": {"mean_static_permittivity": {"r²SCAN+rVV10": 31.1, "r²SCAN": 30.8, "PBEsol": 30.5, "HSE06": 29.9}, "static_permittivity's_principal_values": {"r²SCAN+rVV10": [22.4, 31.3, 39.6], "r²SCAN": [22.8, 29.9, 39.7], "PBEsol": [23.3, 30.3, 38.0], "HSE06": [22.5, 28.8, 38.3]}, "mean_optical_permittivity": {"r²SCAN+rVV10": 4.88, "r²SCAN": 4.85, "PBEsol": 5.4, "HSE06": 4.48}, "Hill_bulk_and_shear_moduli_GPa": {"r²SCAN+rVV10": [179, 71]}, "gap_eV": {"r²SCAN+rVV10": 2.0, "r²SCAN": 1.99, "PBEsol": 0.45, "LDA": 0.14, "HSE06": 4.52}, "lattice_constants_A": {"r²SCAN+rVV10": [5.148, 5.061, 5.066], "r²SCAN": [5.168, 5.074, 5.082], "PBEsol": [5.146, 5.054, 5.066], "LDA": [5.093, 5.01, 5.019], "HSE06": [5.156, 5.069, 5.077]}, "share_of_Hf_and_Zr_with_eight_bonds_of_those_that_vacancies_allow": {"r²SCAN+rVV10": 0.72, "r²SCAN": 0.61, "PBEsol": 0.5, "LDA": 0.72, "HSE06": 0.66}, "no_value": {"LDA": "Its gap is under 0.3 eV, so no response was calculated."}, "what_explains_them_in_r²SCAN+rVV10": {"volume_per_cation_site_A3": 32.99, "density_g_per_cm3": 7.896, "by_element": {"Co": {"coordination": 4.9, "bond_A": 2.076, "bader_charge_e": 1.36, "mean_born_charge_e": 2.2, "shift_against_O_pm_per_MV_per_cm": 1.08}, "Hf": {"coordination": 6.7, "bond_A": 2.13, "bader_charge_e": 2.73, "mean_born_charge_e": 5.22, "shift_against_O_pm_per_MV_per_cm": 1.21}, "Zr": {"coordination": 6.7, "bond_A": 2.15, "bader_charge_e": 2.69, "mean_born_charge_e": 5.31, "shift_against_O_pm_per_MV_per_cm": 1.1}, "O": {"coordination": 3.5, "bond_A": 2.138, "bader_charge_e": -1.35, "mean_born_charge_e": -2.61}}, "largest_shear_stress_that_the_held_shape_leaves_GPa": 1.5, "anions'_mean_tetragonal_shift_along_a_b_c_A": [0.22, 0.02, 0.05], "moment_muB": 9.0, "vacancies'_and_guest_anions'_sites": [{"what": "anion vacancy", "bonded_sites": ["Co", "Hf", "Zr", "Zr"], "nearest_dopant_A": 2.1, "nearest_vacancy_A": 5.7}, {"what": "anion vacancy", "bonded_sites": ["Co", "Hf", "Zr", "Zr"], "nearest_dopant_A": 2.1, "nearest_vacancy_A": 5.7}, {"what": "anion vacancy", "bonded_sites": ["Co", "Hf", "Zr", "Zr"], "nearest_dopant_A": 2.1, "nearest_vacancy_A": 5.7}], "effective_polar_frequency_per_cm": 248, "ions'_part_of_the_permittivity_33": {"linear": 28.2, "between fields of ±1 MV/cm": 28.4}}}, "monoclinic (P2₁/c)": {"mean_static_permittivity": {"r²SCAN+rVV10": 17.6, "r²SCAN": 18.0, "PBEsol": 18.6, "LDA": 17.9, "HSE06": 17.3}, "static_permittivity's_principal_values": {"r²SCAN+rVV10": [15.5, 18.3, 19.0], "r²SCAN": [15.8, 18.8, 19.4], "PBEsol": [16.3, 19.4, 20.1], "LDA": [15.8, 18.6, 19.3], "HSE06": [15.3, 18.0, 18.6]}, "mean_optical_permittivity": {"r²SCAN+rVV10": 4.69, "r²SCAN": 4.66, "PBEsol": 5.2, "LDA": 5.34, "HSE06": 4.3}, "Hill_bulk_and_shear_moduli_GPa": {"r²SCAN+rVV10": [192, 86]}, "gap_eV": {"r²SCAN+rVV10": 2.0, "r²SCAN": 2.06, "PBEsol": 0.71, "LDA": 0.3, "HSE06": 4.28}, "lattice_constants_A": {"r²SCAN+rVV10": [5.289, 5.126, 5.14], "r²SCAN": [5.306, 5.142, 5.152], "PBEsol": [5.284, 5.12, 5.139], "LDA": [5.238, 5.076, 5.097], "HSE06": [5.299, 5.144, 5.145]}, "what_explains_them_in_r²SCAN+rVV10": {"angles_deg": [90.0, 90.0, 99.2], "volume_per_cation_site_A3": 34.39, "density_g_per_cm3": 7.574, "by_element": {"Co": {"coordination": 5.7, "bond_A": 2.116, "bader_charge_e": 1.37, "mean_born_charge_e": 2.24, "shift_against_O_pm_per_MV_per_cm": 0.56}, "Hf": {"coordination": 6.5, "bond_A": 2.112, "bader_charge_e": 2.71, "mean_born_charge_e": 5.08, "shift_against_O_pm_per_MV_per_cm": 0.51}, "Zr": {"coordination": 6.5, "bond_A": 2.133, "bader_charge_e": 2.68, "mean_born_charge_e": 5.2, "shift_against_O_pm_per_MV_per_cm": 0.55}, "O": {"coordination": 3.4, "bond_A": 2.124, "bader_charge_e": -1.35, "mean_born_charge_e": -2.56}}, "largest_shear_stress_that_the_held_shape_leaves_GPa": 0.6, "moment_muB": 9.0, "vacancies'_and_guest_anions'_sites": [{"what": "anion vacancy", "bonded_sites": ["Co", "Hf", "Zr"], "nearest_dopant_A": 2.0, "nearest_vacancy_A": 6.2}, {"what": "anion vacancy", "bonded_sites": ["Co", "Hf", "Zr"], "nearest_dopant_A": 2.0, "nearest_vacancy_A": 3.9}, {"what": "anion vacancy", "bonded_sites": ["Co", "Hf", "Hf"], "nearest_dopant_A": 2.1, "nearest_vacancy_A": 3.9}], "effective_polar_frequency_per_cm": 345, "ions'_part_of_the_permittivity_33": {"linear": 13.5, "between fields of ±1 MV/cm": 13.6}}}}, "changes": {"from": "Hf0.5Zr0.5O2, stress-free", "the polar phase's mean static permittivity": {"r²SCAN+rVV10": 2.0, "r²SCAN": 1.3, "HSE06": 1.5, "methods_agree_on_the_sign": "yes"}, "the polar phase's e33, in C/m²": {"r²SCAN+rVV10": 0.56, "r²SCAN": 0.53, "HSE06": 0.67, "methods_agree_on_the_sign": "yes"}, "the polar phase's d33 with its plane clamped, in pm/V": {"r²SCAN+rVV10": 1.63, "r²SCAN": 1.42, "HSE06": 1.81, "methods_agree_on_the_sign": "yes"}, "the tetragonal phase's mean static permittivity": {"r²SCAN+rVV10": -29.1, "r²SCAN": -46.5, "PBEsol": -32.9, "HSE06": -33.0, "methods_agree_on_the_sign": "yes"}, "the monoclinic phase's mean static permittivity": {"r²SCAN+rVV10": -0.9, "r²SCAN": -0.8, "PBEsol": -0.8, "LDA": -0.6, "HSE06": -0.8, "methods_agree_on_the_sign": "yes"}}, "r²SCAN+rVV10_structure_of_the_polar_phase": {"cell_A": [[10.406, 0.0, 0.0], [0.0, 10.083, 0.0], [0.0, 0.0, 10.13]], "fractional_positions": {"Co": "0.9803 0.0006 0.9879; 0.7618 0.4938 0.7548; 0.4672 0.4896 0.4832", "Hf": "0.9846 0.9909 0.5062; 0.0169 0.7610 0.2534; 0.9971 0.4833 0.4944; 0.0133 0.2624 0.7494; 0.7303 0.7727 0.4981; 0.7447 0.2504 0.4875; 0.5044 0.7537 0.7368; 0.5160 0.7559 0.2489; 0.4875 0.4902 0.0033; 0.5081 0.2542 0.7567; 0.2670 0.9889 0.2488; 0.2330 0.7594 0.0036; 0.2315 0.7583 0.5050; 0.2315 0.2540 0.0001", "Zr": "0.0119 0.7587 0.7624; 0.9813 0.4893 0.9983; 0.0181 0.2481 0.2397; 0.7658 0.9894 0.7528; 0.7730 0.9942 0.2462; 0.7512 0.7626 0.0124; 0.7637 0.4924 0.2601; 0.7382 0.2579 0.0002; 0.4895 0.9887 0.9985; 0.4821 0.0017 0.5013; 0.5145 0.2636 0.2543; 0.2577 0.9893 0.7592; 0.2740 0.4928 0.7511; 0.2654 0.4927 0.2466; 0.2383 0.2592 0.4988", "O": "0.8652 0.8605 0.8767; 0.8779 0.8438 0.6250; 0.8681 0.8599 0.3780; 0.8858 0.8554 0.1303; 0.8988 0.6059 0.8376; 0.9184 0.6033 0.3536; 0.8227 0.5960 0.0929; 0.8724 0.3469 0.8737; 0.8648 0.3825 0.6181; 0.8726 0.3553 0.3708; 0.8836 0.3615 0.1257; 0.9310 0.0902 0.8000; 0.8112 0.0812 0.5668; 0.9335 0.0924 0.3311; 0.8222 0.0991 0.0779; 0.6178 0.8564 0.8687; 0.6222 0.8978 0.6194; 0.6172 0.8944 0.3750; 0.6385 0.8950 0.1227; 0.6569 0.6403 0.6438; 0.6742 0.6566 0.3414; 0.5785 0.6548 0.0736; 0.6172 0.3971 0.8596; 0.6200 0.3937 0.3974; 0.6339 0.3946 0.1285; 0.6732 0.1464 0.8315; 0.5743 0.1807 0.5768; 0.6849 0.1618 0.3192; 0.5656 0.1590 0.0729; 0.3647 0.8520 0.8740; 0.3804 0.8631 0.6248; 0.3660 0.8551 0.3776; 0.3904 0.8545 0.1241; 0.4427 0.5932 0.8311; 0.3424 0.6132 0.5882; 0.4295 0.5926 0.3130; 0.3218 0.5904 0.0687; 0.3678 0.3550 0.8764; 0.3926 0.3624 0.6264; 0.3642 0.3537 0.3693; 0.3844 0.3533 0.1226; 0.4306 0.0867 0.8213; 0.3174 0.0944 0.5750; 0.4364 0.0910 0.3223; 0.3192 0.0847 0.0678; 0.1168 0.8937 0.8830; 0.1289 0.8933 0.6294; 0.1156 0.8942 0.3814; 0.1439 0.8791 0.1388; 0.1765 0.6550 0.8282; 0.0628 0.6513 0.5834; 0.1756 0.6514 0.3380; 0.0700 0.6514 0.0828; 0.1171 0.3974 0.8719; 0.1390 0.3960 0.6231; 0.1170 0.3906 0.3703; 0.1357 0.3909 0.1212; 0.1808 0.1649 0.8171; 0.0595 0.1682 0.5655; 0.1864 0.1558 0.3205; 0.0715 0.1557 0.0690"}}, "notes_on_the_results": {"doubts": ["In every method the tetragonal cell has distorted with the cell's own period, and only 50 to 72% of the Hf and Zr that could have eight bonds keep them. That can halve its permittivity.", "In PBEsol the tetragonal phase's gap is under 0.6 eV, where a functional's error in the gap can weigh heavily on the responses.", "In LDA the monoclinic phase's gap is under 0.6 eV, where a functional's error in the gap can weigh heavily on the responses."]}, "run_times": ["one phase's search with PET-MAD, and its r²SCAN+rVV10 relaxations in our DFT code, 6 runs (93 atoms): 2,930 to 9,099 s each on 8 vCPUs (AMD EPYC).", "r²SCAN+rVV10 relaxations and responses to fields and strains, for 3 phases, in our DFT code (93 atoms): 854 s on one H200.", "the phases relaxed again in r²SCAN, in our DFT code, with steps from PET-MAD (93 atoms): 752 s on 8 vCPUs (AMD EPYC).", "r²SCAN relaxations and responses to fields and strains, for 3 phases, in our DFT code (93 atoms): 506 s on one H200.", "the phases relaxed again in PBEsol, in our DFT code, with steps from PET-MAD (93 atoms): 483 s on 8 vCPUs (AMD EPYC).", "PBEsol relaxations and responses to fields and strains, for 3 phases, in our DFT code (93 atoms): 139 s on one H200.", "the phases relaxed again in LDA, in our DFT code, with steps from PET-MAD (93 atoms): 491 s on 8 vCPUs (AMD EPYC).", "LDA relaxations and responses to fields and strains, for 3 phases, in our DFT code (93 atoms): 70 s on one H200.", "HSE06 relaxations and responses to fields and strains, for 3 phases, in our DFT code (93 atoms): 1,845 s on one H200."]}